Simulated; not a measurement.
{"formula": "MnPd8Ge2", "space_group": "Cm", "property": "magnetic ground state among collinear orders", "method": {"name": "r²SCAN", "program": "dft", "known_error": "On metals of V to Ni other than oxides and halides in our tests, it told rightly whether a magnet has a net moment or is an antiferromagnet in 82 of 96, made strong magnets' net moments 14% too large on average, and gave moments to 13 of 22 that have no magnetic order. Its competing phases and elements may have used any of our builds. Put on one zero, their energies agreed within 0.13 meV per atom in nine of ten, but about one magnetic run in fifty ended in another state."}, "notes": ["The moments are spins alone, and a site's is that within a sphere whose radius is about 0.4 of its atom's shortest bond.", "A label such as Pd1 counts that element's sites, in the structure's order.", "Plain r²SCAN's moments in the antiferromagnetic metals that we tested were about right where the measured ones are large, but 1 to 2 μB too high where those are about 2 μB or less. Plain r²SCAN also gives moments, small or large, to many metals that have no magnetic order."], "caution": "Some of these results are doubtful; see the notes after them.", "values": {"magnetic_order": "antiferromagnetic", "kind_of_order_is_decided_in_this_method": false, "net_moment_μB_per_formula_unit": 0.0, "site_moments_μB": {"Mn": [4.17, -4.17], "Pd1": [0.03, -0.03], "Pd2": [0.05, -0.05], "Pd4": [0.04, -0.04], "Pd5": [0.08, -0.08]}, "list_of_orders": [{"order": "the ground state's order (spins opposed in none of the Mn–Mn pairs at 4.65 Å, none at 5.64 Å and all at 7.31 Å)", "energy_meV_per_magnetic_atom": -2.5}, {"order": "spins opposed in all of the Mn–Mn pairs at 4.65 Å, all at 5.64 Å and all at 7.31 Å", "energy_meV_per_magnetic_atom": -1.8}, {"order": "parallel spins", "energy_meV_per_magnetic_atom": 0}, {"order": "spins opposed in all of the Mn–Mn pairs at 4.65 Å, none at 5.64 Å and half at 7.31 Å", "energy_meV_per_magnetic_atom": 0.4}]}, "structure": {"cell": {"a": 6.934, "b": 12.867, "c": 4.653, "beta": 126.01}, "sites": [["Mn", "2a", 0, 0, 0], ["Pd", "2a", 0.3569, 0, 0.6948], ["Pd", "2a", 0.5838, 0, 0.4024], ["Pd", "4b", 0.246, 0.3077, 0.7658], ["Pd", "4b", 0.2593, 0.1719, 0.2526], ["Pd", "4b", 0.4674, 0.3827, 0.4727], ["Ge", "4b", 0.0284, 0.3392, 0.0457]], "relaxed_in": "r²SCAN", "starting_structure": "a calculated one from the Alexandria database"}, "ground_state": {"method": "r²SCAN", "program": "dft", "energy_above_hull_meV_per_atom": 58}, "notes_on_the_results": {"notes": ["By their coarse meshes of k-points, the list's energies can be several meV off.", "The magnetic order is undecided, since the lowest states are too close to rank with confidence. One of them has a net moment of 4.6 μB per formula unit, and the values are for another. Spins are parallel out to 6.93 Å, and opposed in all of the Mn–Mn pairs at 7.31 Å and in all at 7.49 Å. The spins form alternating (010) layers, 6.4 Å apart.", "This is the lowest state found from six collinear starts. The list's distances and energies, per Mn, are from rougher runs with fewer k-points, on the structure relaxed from parallel spins. With the full k-points, and relaxed only where that promised a gain, this state lies 1.0 meV per Mn below parallel spins. Relaxing this order promised next to no gain, so its structure is the one to which the parallel start relaxed. The list leaves out further states, from +6.3 up."]}}